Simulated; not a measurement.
{"series": "HfO2 with n Ti on cation sites, in a cell of 32 formula units, as a (111) film at -2% strain", "what_changes": "the number n", "about": "These values are gathered from the members' own records, and the series may have further members that aren't given here. A pair of members is compared in the methods that have both. The methods disagree on it if two put it in opposite orders, each by more than any stated margin, and it's otherwise too close to tell if one is within that margin. Signs are counted likewise. A percentage is null where the mean size is within the margin. Agreement between methods doesn't show that they're right.", "quantities": [{"quantity": "the monoclinic (P2₁/c) phase's energy over that of the polar phase in the film's named orientation, in meV per formula unit"}, {"quantity": "the tetragonal (P4₂/nmc) phase's energy over that of the polar phase in the film's named orientation, in meV per formula unit"}, {"quantity": "the best-oriented polar phase's energy over that of the polar phase in the film's named orientation, in meV per formula unit"}, {"quantity": "the polar phase's gap, in eV", "methods_and_checks": ["DFT, from structures that the learned potential PET-MAD proposed. Each semilocal functional has its own relaxations, and any other method is a single point on those of r²SCAN+rVV10. A film is a bulk cell, strained from its own composition's stress-free polar phase. The gap counts a defect's level. The nearest checks against measurements follow. The HSE06 gap, against a film of Hf0.5Zr0.5O2: 6% too high on 1 value (mark 10%). This met our marks."], "agreement": {"margin": 0.03, "all methods": {"on_each_pair's_order": {"agree": 3, "disagree": 0}}}}, {"quantity": "the barrier to uniform reversal by the tetragonal structure, in meV per formula unit"}, {"quantity": "the barrier to uniform reversal across the cation planes, in meV per formula unit"}, {"quantity": "the barrier on the lowest free path found, in meV per formula unit"}, {"quantity": "the polarisation that reverses by the tetragonal structure, in μC/cm²", "methods_and_checks": ["DFT, from structures that the learned potential PET-MAD proposed. Each semilocal functional has its own relaxations, and any other method is a single point on those of r²SCAN+rVV10. A film is a bulk cell, strained from its own composition's stress-free polar phase. The nearest checks against measurements follow, for r²SCAN+rVV10. The polarisation by the tetragonal route, against spontaneous ones inferred from Y-doped HfO2 films: 12% off on 3 values (mark 20%). This met our marks. That polarisation, against √3 times the remanent one of (111) HfO2 films with Ce, Y or Zr: 2.1 times as large on 5 values (mark 20%); the changes are 46% off; 2 of 2 go the right way. This missed our marks. A remanent value counts only the part of a film that is polar and switches."], "agreement": {"margin": 0.3, "all methods": {"on_each_pair's_order": {"agree": 2, "disagree": 0, "too_close_to_tell": 1}}}}, {"quantity": "the polarisation that reverses across the cation planes, in μC/cm²", "methods_and_checks": ["DFT, from structures that the learned potential PET-MAD proposed. Each semilocal functional has its own relaxations, and any other method is a single point on those of r²SCAN+rVV10. A film is a bulk cell, strained from its own composition's stress-free polar phase. The nearest checks against measurements follow, for r²SCAN+rVV10. The polarisation by the tetragonal route, against spontaneous ones inferred from Y-doped HfO2 films: 12% off on 3 values (mark 20%). This met our marks. That polarisation, against √3 times the remanent one of (111) HfO2 films with Ce, Y or Zr: 2.1 times as large on 5 values (mark 20%); the changes are 46% off; 2 of 2 go the right way. This missed our marks. A remanent value counts only the part of a film that is polar and switches."], "agreement": {"margin": 0.3, "all methods": {"on_each_pair's_order": {"agree": 0, "disagree": 0, "too_close_to_tell": 3}}}}]}